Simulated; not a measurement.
{"formula": "Ga5As3S3", "space_group": "Pmm2", "property": "point defect", "of": {"defect": "Mg on Ga's site", "site": ["Ga", "2g", 0, 0.3454, 0.0274]}, "method": {"name": "HSE06 supercell at one k-point, with the atoms held where r²SCAN left them after a search in PBEsol, and corrected for its size", "program": "VASP 6.6.1, with our DFT code for the band gap and the permittivities, and pydefect 0.10.1 for the correction", "known_error": "Only two deep acceptors' levels were checked, which were 0.06 and 0.13 eV deeper than measured; it binds localised holes less deeply than our study in r²SCAN, by up to 2 eV in the widest gaps."}, "notes": ["Charges from +1 to −1 were calculated, in a supercell of 55 atoms whose images lie 9.6 Å apart. There, at one mean-value k-point, away from Γ, VASP relaxed twelve defect structures with PBEsol, and then, with r²SCAN, the best at each charge that the defect held. A relaxation stops, often at its first step in the second functional, once it is predicted to gain under 4 meV more in the first or 8 meV in the second, and that gain is counted. One that runs out of steps may have up to 50 meV left. The size correction (after Kumagai and Oba) uses a static permittivity of 10.2 to 12.7 by axis. Of three sites it is on the one that is lowest at a charge of −1, by 0.53 and 0.88 eV in PBEsol. Its other charges were started only there, and on another site its levels may differ.", "Only the nearest neighbours are listed, so longer bonds may be left out.", "The remaining notes are on the crystal's structure and ground state.", "The gap in r²SCAN is typically 20 to 30% too narrow, by our tests."], "caution": "Some of these results are doubtful; see the notes after them.", "values": {"host_band_gap_eV": 1.71, "stable_charges": [0, -1], "further_charges_may_be_stable": true, "transition_levels": [{"charges": "0/-1", "above_valence_band_eV": null, "below_conduction_band_eV": null}]}, "structure": {"cell": {"a": 3.884, "b": 11.606, "c": 5.577}, "sites": [["Ga", "1a", 0, 0, 0], ["Ga", "2g", 0, 0.3454, 0.0274], ["Ga", "2h", 0.5, 0.1748, 0.5042], ["As", "1c", 0.5, 0, 0.2597], ["As", "2g", 0, 0.1767, 0.7627], ["S", "1b", 0, 0.5, 0.7964], ["S", "2h", 0.5, 0.3401, 0.2738]], "relaxed_in": "r²SCAN", "starting_structure": "a calculated one, made by putting other elements into a structure from the Materials Project or the Crystallography Open Database and relaxing it with the learned potential PET-OMat"}, "ground_state": {"method": "r²SCAN", "program": "our DFT code", "energy_above_hull_meV_per_atom": 20, "magnetic_order": "none"}, "notes_on_the_results": {"notes": ["VASP then ran HSE06 on three of the defect's structures and on the perfect cell, with the atoms held. Those are the states that were stable in r²SCAN or might become so, and the hybrid hasn't tested any other charge. The valence-band top is the perfect cell's highest level, moved by r²SCAN's step from its k-point to the true top, and the gap of 1.7 eV is HSE06's by our DFT code.", "As the Fermi level rises through the gap, the defect's charge goes from 0 to −1. (0/−1) isn't settled: at a charge of 0, the study in r²SCAN, with self-interaction taken out, traps its hole, and the hybrid binds it less than that study does, and by under 0.6 eV if at all, on a structure from that study. It isn't known whether the defect can turn positive.", "Counting from the valence-band top, the study from r²SCAN's energies, in the same gap, has (0/−1) at 0.49 eV. That study's energy at a charge of 0 isn't plain r²SCAN's, whose self-interaction tends to spread a carrier. The trapped hole's energy is taken from its orbital, as calculated in the same structure without that carrier.", "At a charge of −1, it has 3 S at 2.32 to 2.49 Å and 1 As at 2.61 Å, where Ga had 3 S at 2.21 to 2.38 Å and 1 As at 2.45 Å, and lies 0.3 Å off the site.", "With self-interaction taken out, the study in r²SCAN traps a hole 0.49 eV from the valence-band top, at a charge of 0. Methods can differ by half an eV or more on such a carrier, even on one structure.", "These further numbers aren't settled. A state at a charge of 0 isn't counted, since a carrier is bound less than in r²SCAN with its self-interaction taken out. If it is counted, then by HSE06's own states, at 0 and −1, (0/−1) lies 0.18 eV above the valence-band top.", "No starting structure put a second hole into the first one's distortion, so a state with two may lie lower than any here, which would deepen its level or add one."]}, "run_times": {"this_property": ["Our DFT code, r²SCAN single point (11 atoms, 32 k-points): 12 s on 4 vCPUs (Intel Xeon).", "Our DFT code, HSE06 single point with band energies (11 atoms, 64 k-points, bands at 4 k-points): 1.8 min on 16 vCPUs (AMD EPYC).", "Our DFT code, r²SCAN single point with band energies (11 atoms, 72 k-points, bands at 4 k-points): 20 s on 4 vCPUs (Intel Xeon).", "Our DFT code, r²SCAN DFPT Γ-point phonons, permittivity and Born charges with their ground state (11 atoms, 100 k-points, further k-points of its own for the field's response): 2.2 min on 16 vCPUs (Intel Xeon).", "pydefect, finite-size charge corrections, 19 runs: 2 to 5 s each on 4 vCPUs, summing to 53 s.", "Its runs, timed or not, include those on the perfect crystal, and the semilocal search for the defect's structures."]}}